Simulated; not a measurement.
{"formula": "ErMn2O5", "space_group": "Pbam", "property": "orbital make-up of the electronic states", "method": {"name": "r²SCAN+U (U = 1.7 eV on Mn), with Löwdin's projections of the states", "program": "our DFT code", "known_error": "In our tests on eleven compounds of Cr to Ni, VASP's U, which acts on other orbitals than our DFT code's, gave the d states 1 to 9 points more of the valence edge, in one made the lowest empty state another band's, and moved the d states' centre up by up to 0.4 eV and the anion's p down by up to 0.6 in the five where those were compared, while another choice of orbitals often changes a share by 10 to 60% of itself."}, "notes": ["Our DFT code projects the states on free atoms' orbitals, made orthogonal by Löwdin's method, and our own script averages over energy, so counts and shares are approximate.", "A shell's centre is the mean energy of the middle 80% of its filled states, over all its element's atoms, and its marks are the means around their 10% and 90% points. Its count includes its share of the bonds, so a formally empty shell has one too.", "What a shell has below the lowest energy that is counted, as in the 2s bands of N, O and F, is left out, so its count can be short.", "Energies are from the valence-band top, and states are counted down to −12 eV. A shell may have gaps between its marks, so its centre is a mean and needn't be a level. Weight in a distant band can pull a mark far out, and the centre too.", "The U lowers the filled states of the shell that it acts on and raises the empty ones, so these figures depend on its size.", "The shares of the highest filled and the lowest empty state are means over any states that are degenerate with them. Those within 0.3 eV can differ, since a flatter band nearby can outweigh that state.", "The rest of the states lies in shells that aren't named, such as most elements' outer s, or in no orbital, as between the atoms. Most metals' empty p shells aren't projected on, so their neighbours' counts and shares take in part of that weight.", "The d shell of Er is wide enough to take in part of the neighbours' states, so its weight in the filled states can be too high.", "The remaining notes are on the crystal's structure and ground state.", "Er is calculated as trivalent, with its 4f electrons held in the core, so their moment and levels are left out. Its PAW file is pslibrary's, regenerated with an added f projector that was set by agreement with VASP.", "In our tests on oxides, the gap in r²SCAN with a U missed measured ones by 0.5 eV on average, and was about as often too wide as too narrow.", "r²SCAN+U can choose the wrong magnetic order, or give one to a crystal that really has none."], "caution": "The crystal's structure or ground state is in some doubt; see the notes after the results.", "structure": {"cell": {"a": 7.182, "b": 8.44, "c": 5.674}, "sites": [["Er", "4g", 0.1361, 0.3291, 0], ["Mn", "4e", 0, 0, 0.2538], ["Mn", "4h", 0.0862, 0.6514, 0.5], ["O", "4f", 0, 0.5, 0.2692], ["O", "4g", 0.1642, 0.0573, 0], ["O", "4h", 0.1509, 0.0693, 0.5], ["O", "8i", 0.1078, 0.7939, 0.2405]], "relaxed_in": "r²SCAN+U (U = 1.7 eV on Mn)", "starting_structure": "a measured one from the Crystallography Open Database"}, "values": {"filled_shells": {"Er 5d": {"electrons_per_atom": 1.1, "centre_eV": -3.78, "lower_mark_eV": -5.8, "upper_mark_eV": -1.7}, "Mn 3d": {"electrons_per_atom": 4.8, "centre_eV": -3.9, "lower_mark_eV": -6.1, "upper_mark_eV": -1.2}, "O 2p": {"electrons_per_atom": 5.0, "centre_eV": -3.29, "lower_mark_eV": -5.6, "upper_mark_eV": -1.2}}, "shares_within_0.3_eV_of_the_valence_band_top_percent": {"O 2p": 56, "Mn 3d": 39, "the rest": 5}, "shares_within_0.3_eV_of_the_conduction_band_bottom_percent": {"Mn 3d": 57, "O 2p": 32, "Er 5d": 3, "the rest": 8}, "shares_of_the_highest_filled_state_percent": {"O 2p": 57, "Mn 3d": 38, "the rest": 5}, "shares_of_the_lowest_empty_state_percent": {"Mn 3d": 60, "O 2p": 28, "Er 5d": 3, "the rest": 10}}, "ground_state": {"method": "r²SCAN+U", "program": "our DFT code", "energy_above_hull_meV_per_atom": 0, "magnetic_order_without_4f_moments": "antiferromagnetic"}, "notes_on_the_results": {"notes": ["The remaining notes are on the crystal's structure and ground state.", "The electrons with a U may settle in several states, and this is the lowest that a search found in this cell."]}, "run_times": {"this_property": ["Our DFT code, r²SCAN+U single point with density of states (64 atoms, 60 k-points, 320-point k-mesh for the density of states, spin-polarised): 30 min on 16 vCPUs (AMD EPYC)."]}}